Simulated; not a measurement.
{"formula": "Rb2Ag(SCN)3", "space_group": "P2_1/c", "property": "surface energy and band edges", "of": {"face": "(0 1 0)", "termination": "Rb, with N at 0.14 Å beneath it as cut"}, "method": {"name": "r²SCAN on a slab, with HSE06 for the band edges that are marked so", "program": "dft", "known_error": "In our tests on ten faces, ionisation energies were on average 0.4 eV off in HSE06 and 0.8 in r²SCAN, and up to 1.1 and 1.7 too low (MgO), and seven faces' affinities 0.3 and 0.4 eV off on average, and up to 0.9 and 1.2; the surface energy is untested."}, "notes": ["The cut breaks 8.7 Rb–N (2.96 to 3.07 Å), 5.8 Rb–S (3.62 to 3.71 Å) and 2.9 Rb–C (3.35 Å) bonds per nm², for the two new faces together.", "The slab is bare and stoichiometric. A learned potential (PET-OMat) chose its cut and starting positions, from which r²SCAN relaxed it, with its middle held. A reconstruction may have been missed.", "The remaining notes are on the crystal's structure and ground state.", "r²SCAN puts Cu's and Ag's filled d levels too high, so such a compound's gap is typically 0.6 to 1.1 eV too narrow, and can close."], "structure": {"cell": {"a": 9.31, "b": 16, "c": 7.802, "beta": 107.76}, "sites": [["Rb", "4e", 0.1406, 0.0079, 0.3223], ["Rb", "4e", 0.3047, 0.1568, 0.956], ["Ag", "4e", 0.2607, 0.7422, 0.2719], ["C", "4e", 0.0135, 0.1883, 0.5721], ["C", "4e", 0.2479, 0.5486, 0.3785], ["C", "4e", 0.4397, 0.1515, 0.4925], ["N", "4e", 0.0702, 0.122, 0.5933], ["N", "4e", 0.1781, 0.5166, 0.463], ["N", "4e", 0.3498, 0.1622, 0.3512], ["S", "4e", 0.063, 0.7179, 0.4551], ["S", "4e", 0.3466, 0.5909, 0.259], ["S", "4e", 0.4379, 0.6354, 0.8082]], "relaxed_in": "r²SCAN", "starting_structure": "a calculated one from the Materials Project", "slab": {"atoms": 96, "thickness_A": 32.0, "surface_cell": {"a": 7.8, "b": 9.31, "gamma": 107.8}}}, "values": {"surface_energy_J_per_m2": 0.22, "ionisation_energy_eV": 5.23, "electron_affinity_eV": 1.69, "ionisation_energy_hse06_eV": 5.7, "electron_affinity_hse06_eV": 1.42, "gap_at_face_eV": 3.54, "tensile_surface_stress_averaged_over_directions_N_per_m": -0.1, "outer_atoms_move_out_from_slab_middle_A": {"Rb": -0.42}}, "ground_state": {"method": "r²SCAN", "program": "dft", "energy_above_hull_meV_per_atom": 121, "magnetic_order": "none"}, "notes_on_the_results": {"notes": ["Another cut of this face gives 0.18 J/m²."]}, "run_times": {"this_property": ["The learned potential PET-OMat, first guess at the structure, which DFT may not use (48 atoms): 10 s on 4 vCPUs (Intel Xeon).", "The learned potential PET-OMat, screening and relaxations of candidate slabs, 5 runs: from 4.2 min (at most 128 atoms, 1 face) to 24 min (at most 128 atoms, 10 faces) on 16 vCPUs, summing to 56 min.", "r²SCAN relaxation in a fixed cell, 10 runs (cell with vacuum): from 44 s (48 atoms, 6 k-points, 5 steps) to 6.0 min (144 atoms, 3 k-points, 14 steps) on 16 vCPUs, summing to 22 min.", "r²SCAN single point, 18 runs: from 10 s (48 atoms, 4 k-points, cell with vacuum) to 3.1 min (144 atoms, 6 k-points, cell with vacuum) on 16 vCPUs, summing to 15 min.", "r²SCAN single point with band energies, 6 runs: from 14 s (48 atoms, 8 k-points, bands at 1 k-point) to 4.6 min (144 atoms, 6 k-points, bands at 12 k-points, cell with vacuum) on 16 vCPUs, summing to 15 min.", "r²SCAN single point with band energies (48 atoms, 6 k-points, bands at 1 k-point): 33 s on 4 vCPUs (Intel Xeon).", "HSE06 single point with band energies (48 atoms, 6 k-points, bands at 1 k-point): 24 s on 32 vCPUs (AMD EPYC).", "HSE06 single point, 5 runs (cell with vacuum): from 57 s (48 atoms, 4 k-points) to 8.4 min (96 atoms, 2 k-points) on 16 vCPUs, summing to 19 min.", "Together these used 34 vCPU-hours.", "These runs were for 5 cuts of its faces together."]}}